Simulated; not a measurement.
{"formula": "Li4BeF6", "space_group": "Cc", "property": "relaxed structure and formation energy", "method": {"name": "r²SCAN", "program": "dft", "known_error": "On oxides and halides in our tests, it missed measured formation enthalpies by 0.07 eV per atom and volumes by 1% on average. Its competing phases and elements may have used any of our builds. Put on one zero, their energies agreed within 0.13 meV per atom in nine of ten, but about one magnetic run in fifty ended in another state."}, "notes": ["A learned potential took the relaxation's first steps, and DFT finished it. No distortion of lower symmetry was looked for, except any that an order of spins or orbitals brings, so the crystal may be unstable against one.", "The hull is built from a list of measured and predicted phases of these elements, in the same method. Most of those were relaxed by a learned potential and then loosely by DFT, which in a few left the potential's cell as it was.", "A label such as Li1 counts that element's sites, in the structure's order.", "The formation energy is relative to bcc Li, hcp Be and F₂ molecules.", "Our list of phases has no other structure of this formula, so none was compared.", "The gap of a halide in r²SCAN is typically 25 to 35% too narrow, by our tests."], "structure": {"cell": {"a": 9.331, "b": 5.343, "c": 9.378, "beta": 110.71}, "sites": [["Li", "4a", 0, 0.0917, 0], ["Li", "4a", 0.1371, 0.28, 0.3401], ["Li", "4a", 0.3172, 0.3932, 0.681], ["Li", "4a", 0.3444, 0.1094, 0.9914], ["Be", "4a", 0.0717, 0.2297, 0.7486], ["F", "4a", 0.1272, 0.4684, 0.6925], ["F", "4a", 0.1332, 0.0105, 0.1997], ["F", "4a", 0.1356, 0.2385, 0.9234], ["F", "4a", 0.3244, 0.2405, 0.503], ["F", "4a", 0.397, 0.2836, 0.1782], ["F", "4a", 0.4502, 0.2907, 0.8792]], "relaxed_in": "r²SCAN", "before_relaxation": {"source": "a calculated one from the Alexandria database", "space_group": "Cc", "cell": {"a": 9.539, "b": 5.458, "c": 9.608, "beta": 110.71}, "sites": [["Li", "4a", 0, 0.0879, 0], ["Li", "4a", 0.1381, 0.2802, 0.3407], ["Li", "4a", 0.3194, 0.3924, 0.6821], ["Li", "4a", 0.3451, 0.1085, 0.9921], ["Be", "4a", 0.0734, 0.2274, 0.7498], ["F", "4a", 0.1306, 0.4633, 0.6972], ["F", "4a", 0.1319, 0.0116, 0.2], ["F", "4a", 0.1356, 0.2311, 0.9224], ["F", "4a", 0.3257, 0.2421, 0.5034], ["F", "4a", 0.4004, 0.2835, 0.1787], ["F", "4a", 0.451, 0.2872, 0.8793]]}}, "values": {"formation_energy_eV_per_atom": -3.226, "energy_above_hull_meV_per_atom": 46, "cohesive_energy_eV_per_atom": 4.62, "band_gap_eV": 8.88, "gap_is_direct": true, "least_direct_gap_eV": 8.88, "density_g_per_cm3": 2.29, "volume_Å3_per_atom": 9.94, "magnetic_order": "none", "dimensions_of_bonding": 3, "is_polar": true, "nearest_neighbours_Å": {"Be–F": 1.53, "Li–F": 1.84}, "neighbours": {"Li1 and Li3": "4 F at 1.84 to 1.93 Å [LiF₄, with angles of 99 to 122°]", "Li2 and Li4": "5 F (4 at 1.88 to 1.95 and 1 at 2.68 to 2.69 Å) [1 more F at 2.82 to 2.88 Å]", "Be": "4 F (2 at 1.53 and 2 at 1.54 Å) [BeF₄ tetrahedron, angles 107 to 115°]", "F1 and F3": "1 Be at 1.53 to 1.54 Å and 3 Li (2 at 1.84 to 1.95 and 1 at 2.68 to 2.69 Å)", "F2 and F5": "1 Be at 1.53 to 1.54 Å and 2 Li at 1.88 to 1.94 Å", "F4": "4 Li (3 at 1.88 and 1 at 1.89 Å)", "F6": "4 Li (1 at 1.91, 1 at 1.93 and 2 at 1.94 Å)"}, "shortest_distances_of_other_pairs_Å": {"Li–Be": 2.73, "Li–Li": 2.8}, "lowest_mixture_of_other_formulas": [{"formula": "Li2BeF4", "space_group": "R-3", "share_of_atoms": 0.636, "formation_energy_eV_per_atom": -3.331, "structure_is_from": "the Materials Project"}, {"formula": "LiF", "space_group": "Fm-3m", "share_of_atoms": 0.364, "formation_energy_eV_per_atom": -3.171, "structure_is_from": "the Materials Project"}], "energy_above_that_mixture_meV_per_atom": 46}, "notes_on_the_results": {"notes": ["Through their 4 F, Li1 and Li3 each share corners with 9 Li (Li–F–Li 96 to 130°) and 2 Be. Through their 5 F, Li2 and Li4 each share an edge with 1 Be, and corners with 11 Li (Li–F–Li 98 to 132°) and 1 Be. Through its 4 F, Be shares edges with 2 Li, and corners with 6 Li.", "The relaxed crystal is itself among the listed phases, one from Alexandria.", "No moments survive from a start with parallel spins.", "The band gap is direct, at Γ."]}, "run_times": {"relaxation_and_ground_state": ["The learned potential PET-MAD, first guess at the structure, which DFT may not use (22 atoms): 11 s on 4 vCPUs (Intel Xeon).", "r²SCAN single point, 2 runs (22 atoms): 20 s (192 k-points) and 26 s (50 k-points, spin-polarised) on 4 vCPUs.", "r²SCAN relaxation (22 atoms, 50 k-points, 4 steps): 28 s on 4 vCPUs (Intel Xeon Platinum 8259CL).", "r²SCAN single point with band energies, 2 runs (22 atoms, 50 k-points): 22 s (bands at 5 k-points) and 34 s (bands at 97 k-points) on 4 vCPUs (Intel Xeon).", "Together these used 9.4 vCPU-minutes."]}}